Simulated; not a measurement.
{"formula": "SbS2", "space_group": "C2/m", "property": "effective masses", "method": {"name": "r²SCAN+rVV10 without spin–orbit coupling or phonons, as the bare bands' conductivity masses, averaged over each edge's carriers at 300 K", "program": "The DFT code and BoltzTraP2 26.3.1", "known_error": "In our tests against HSE06 with spin–orbit coupling, r²SCAN's mean masses were 8% off for the electrons of 12 semiconductors and 13% off for the holes of nine, which were mostly too light."}, "notes": ["The layers lie in the ab plane.", "A carrier's mass is the harmonic mean over directions.", "The distance to the next band is the least at one k-point, among the states within 0.1 eV of the edge.", "Coordinates of k are in the reciprocal axes of the conventional cell.", "The remaining notes are on the crystal's structure and ground state.", "Without spin–orbit coupling, a narrow gap in r²SCAN+rVV10 of a compound of Sb, Te, Hg or Tl can be too wide as well as too narrow."], "values": {"electron_mass_mₑ": 0.38, "electron_masses_by_direction_mₑ": {"at 2° from c": 0.22, "along b": 0.54, "at 2° from the normal to the bc plane": 0.7}, "electron_mass_within_layers_mₑ": 0.57, "electron_density_of_states_mass_mₑ": 0.67, "effective_density_of_conduction_states_at_300_K_per_cm3": 1.4e+19, "conduction_bottom_at": "near k = (0, 0.48, 0.5)", "distance_to_the_next_conduction_band_eV": 1.34, "hole_mass_mₑ": 0.67, "hole_masses_by_direction_mₑ": {"at 4° from a": 0.48, "along b": 0.64, "at 4° from the normal to the ab plane": 1.2}, "hole_mass_within_layers_mₑ": 0.55, "hole_density_of_states_mass_mₑ": 1.3, "effective_density_of_valence_states_at_300_K_per_cm3": 3.8e+19, "valence_top_at": "near k = (0, 0.48, 0.5)", "distance_to_the_next_valence_band_eV": 0.53}, "structure": {"cell": {"a": 13.69, "b": 3.927, "c": 5.506, "beta": 109.31}, "sites": [["Sb", "4i", 0.1412, 0, 0.2554], ["S", "4i", 0.2185, 0, 0.7259], ["S", "4i", 0.4944, 0, 0.6824]], "relaxed_in": "r²SCAN+rVV10", "starting_structure": "a calculated one from the Alexandria database"}, "ground_state": {"method": "r²SCAN+rVV10", "program": "dft", "energy_above_hull_meV_per_atom": 27, "magnetic_order": "none"}, "notes_on_the_results": {"notes": ["The remaining notes are on the crystal's structure and ground state.", "Another structure of this formula, one built by analogy with a form of BiS₂, in space group C2/m too but with its atoms arranged differently, lies 20 meV per atom below the crystal."]}, "run_times": {"this_property": ["r²SCAN+rVV10 single point with band energies, 2 runs (6 atoms, 64 k-points): 6 s (bands at 2 k-points) and 7 s (bands at 112 k-points) on 4 vCPUs (AMD EPYC).", "r²SCAN+rVV10 single point with band energies, 4 runs (6 atoms, 64 k-points): from 4 s (bands at 320 k-points) to 8 s (bands at 259 k-points) on 16 vCPUs, summing to 26 s.", "BoltzTraP2, band interpolation and Boltzmann transport (6 atoms, 3 bands, 624 irreducible k-points): 7 s on 4 vCPUs (AMD EPYC).", "Together these used 8.3 vCPU-minutes."]}}